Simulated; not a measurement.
{"formula": "Mo2Cr4Al3C3", "space_group": "C2/c", "property": "altermagnetism and spin splitting", "method": {"name": "r²SCAN", "program": "dft", "known_error": "Its classing of a given order agreed with a second analysis for all 137 antiferromagnets in our tests, so it is as sure as the calculated order and structure."}, "notes": ["The remaining notes are on the crystal's structure and ground state.", "r²SCAN puts the magnetic metals Cr, Fe and Co too low in energy beside many of their compounds, so one that has been made can seem unstable, most of all where that element is among its competing phases.", "r²SCAN can give a metal moments that are too large, or that the real one lacks, and can choose the wrong order."], "structure": {"cell": {"a": 8.78, "b": 5.083, "c": 13.049, "beta": 102.96}, "sites": [["Mo", "8f", 0.0503, 0.0852, 0.9032], ["Cr", "8f", 0.1102, 0.41, 0.0831], ["Cr", "8f", 0.2221, 0.4142, 0.4169], ["Al", "4e", 0, 0.5359, 0.25], ["Al", "8f", 0.1885, 0.1033, 0.2502], ["C", "4c", 0.25, 0.25, 0], ["C", "8f", 0.0857, 0.2537, 0.5005]], "relaxed_in": "r²SCAN", "starting_structure": "a calculated one from the Open Quantum Materials Database"}, "values": {"is_altermagnet": false, "largest_spin_moment_within_a_sphere_μB": 1.34, "best_other_order_less_best_altermagnet_meV_per_magnetic_atom": -17}, "ground_state": {"method": "r²SCAN", "program": "dft", "energy_above_hull_meV_per_atom": 29, "magnetic_order": "antiferromagnetic"}, "notes_on_the_results": {"notes": ["In the calculated order, spins are parallel out to 2.69 Å, and opposed in all of the Cr1–Cr1 pairs at 2.72 Å and in all of the Cr1–Cr2 pairs at 2.73 Å. An element's sites are numbered as they come in the structure. The real crystal's pattern can be another.", "It isn't an altermagnet, since a translation takes one spin's atoms to the other's, which makes the two spins' bands the same at every k-point. Of the orders that were searched, the best altermagnet lies 17 meV per Cr higher. That compares the best order of each sort on the structure and k-points of the search's rougher runs, and so leaves out what each gains by relaxing."]}}